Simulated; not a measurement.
{"formula": "La4NiAu", "space_group": "P2_1/m", "property": "magnetic ground state among collinear orders", "method": {"name": "r²SCAN", "program": "dft", "known_error": "On metals with no moment on V to Ni or in an f shell in our tests, it told rightly whether a magnet has a net moment or is an antiferromagnet in 4 of 7, gave moments to 7 of 18 that have no magnetic order, and made weak magnets' moments several times too large. Its competing phases and elements may have used any of our builds. Put on one zero, their energies agreed within 0.13 meV per atom in nine of ten, but about one magnetic run in fifty ended in another state."}, "notes": ["The moments are spins alone, and a site's is that within a sphere whose radius is about 0.4 of its atom's shortest bond.", "A label such as La1 counts that element's sites, in the structure's order.", "The values leave out spin–orbit coupling."], "caution": "Some of these results are doubtful; see the notes after them.", "values": {"magnetic_order": "antiferromagnetic", "kind_of_order_is_decided_in_this_method": true, "net_moment_μB_per_formula_unit": 0.0, "site_moments_μB": {"La1": [0.07, -0.07], "La2": [0.08, -0.08]}, "list_of_orders": [{"order": "the ground state's order", "energy_meV_per_magnetic_atom": -6.1}, {"order": "parallel spins", "energy_meV_per_magnetic_atom": 0}, {"order": "no moments", "energy_meV_per_magnetic_atom": 5.5}]}, "structure": {"cell": {"a": 6.497, "b": 7.279, "c": 8.049, "beta": 108.28}, "sites": [["La", "2e", 0.0608, 0.25, 0.4108], ["La", "2e", 0.0684, 0.25, 0.8744], ["La", "4f", 0.4871, 0.004, 0.2672], ["Ni", "2e", 0.7149, 0.25, 0.5553], ["Au", "2e", 0.7153, 0.25, 0.0546]], "relaxed_in": "r²SCAN", "starting_structure": "a calculated one from the Alexandria database"}, "ground_state": {"method": "r²SCAN", "program": "dft", "energy_above_hull_meV_per_atom": 30}, "notes_on_the_results": {"notes": ["By their coarse meshes of k-points, the list's energies can be several meV off.", "Spins are parallel out to 3.72 Å, and opposed in all of the La1–La1 pairs at 4.08 Å and in all of the La1–La2 pairs at 4.24 Å. The spins form alternating (010) layers, 3.6 Å apart. DFT often gives a metal weak moments that the real one lacks, so this one's may not be real.", "This is the lowest state found from 11 collinear starts. The list's distances and energies, per magnetic atom, are from rougher runs with fewer k-points, on the structure relaxed from parallel spins. With the full k-points, and relaxed only where that promised a gain, this state lies 6.5 meV per magnetic atom below parallel spins. Relaxing this order promised next to no gain, so its structure is the one to which the parallel start relaxed. Most of the moment lies outside the spheres of the atoms that count as magnetic, so these energies aren't couplings between those atoms' spins. The atoms that count as magnetic here are half of the La."]}}